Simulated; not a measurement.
{"material": "amorphous Ge₁₇In₁₂Te₇₁", "nominal_atomic_percent": {"Ge": 17.0, "In": 12.0, "Te": 71.0}, "how_its_cells_were_made": "A learned potential (a NEP) cooled 6 melts of about 100 atoms (starting temperature 1200 K) at 0.7 K/ps, under 0.3 GPa, and another, PET-MAD, annealed them. VASP, in r²SCAN+rVV10 without spin, then relaxed each glass's atoms and volume at 0 K. The melts were cooled under a load, which was chosen to bring six trial glasses near their measured densities. So fast a quench leaves more disorder than a real glass has, and the composition may really crystallise or unmix.", "cell": "Number 6 of 6. One cell's values scatter about the glass's.", "atoms_in_the_cell": {"Ge": 17, "In": 12, "Te": 71}, "structure": {"method": "A learned potential's quench, last relaxed in r²SCAN+rVV10 by our DFT code.", "cubic_cell_side_angstrom": 15.136, "positions_angstrom": {"Ge": [[5.12, 8.23, 10.53], [11.53, 10.52, 3.33], [12.47, 4.39, 11.46], [6.05, 5.37, 3.04], [8.79, 8.28, 8.71], [4.97, 1.21, 12.82], [4.28, 3.33, 0.77], [9.8, 1.47, 0.58], [2.63, 9.27, 3.61], [7.5, 9.72, 13.45], [10.7, 0.63, 11.96], [7.39, 13.65, 12.91], [9.77, 6.91, 14.05], [12.73, 4.31, 14.02], [1.35, 10.16, 12.29], [9.18, 1.34, 5.07], [4.3, 11.55, 13.83]], "In": [[14.56, 8.78, 4.26], [9.66, 4.69, 1.58], [12.78, 12.96, 9.33], [2.6, 1.13, 4.06], [6.25, 0.18, 8.36], [2.02, 5.36, 3.78], [5.86, 8.71, 5.58], [11.41, 12.7, 5.12], [0.44, 2.98, 6.54], [3.94, 14.52, 1.22], [12.98, 8.73, 11.17], [8.86, 6.34, 5.2]], "Te": [[4.34, 12.88, 11.54], [4.42, 3.68, 13.23], [7.0, 0.89, 11.16], [2.61, 12.18, 0.52], [10.97, 6.75, 11.6], [6.64, 11.62, 15.02], [9.09, 10.87, 2.33], [13.84, 1.36, 3.0], [6.79, 10.39, 10.9], [12.59, 11.56, 11.9], [8.66, 14.92, 2.98], [9.88, 14.41, 14.07], [8.58, 9.19, 6.08], [1.83, 7.59, 5.54], [11.31, 0.35, 6.19], [2.42, 7.73, 9.81], [14.27, 12.81, 1.6], [1.17, 10.32, 9.7], [14.82, 11.3, 5.61], [6.55, 6.47, 11.91], [13.78, 4.85, 5.44], [3.85, 5.9, 1.62], [3.55, 0.8, 8.54], [15.08, 12.08, 13.32], [12.46, 1.92, 0.01], [2.16, 11.73, 4.34], [8.11, 6.93, 2.37], [2.21, 13.54, 7.6], [4.2, 9.83, 7.51], [10.79, 2.06, 8.76], [11.9, 6.23, 0.57], [6.21, 2.84, 2.53], [10.19, 3.67, 4.17], [0.88, 8.67, 1.83], [13.95, 8.06, 8.63], [2.8, 15.02, 12.42], [14.76, 4.35, 2.8], [6.58, 6.68, 8.78], [2.93, 4.88, 8.98], [4.92, 12.19, 6.21], [11.89, 8.05, 4.28], [12.82, 10.53, 1.02], [9.99, 14.39, 9.78], [5.1, 9.28, 2.91], [10.0, 3.14, 11.35], [4.95, 3.28, 9.96], [12.62, 5.61, 8.34], [13.28, 0.98, 12.17], [3.1, 3.44, 5.56], [2.2, 1.68, 1.25], [8.63, 3.52, 14.43], [7.21, 12.77, 7.84], [3.58, 9.07, 13.38], [0.6, 3.28, 9.32], [10.0, 9.62, 14.2], [14.86, 8.23, 13.27], [13.6, 0.71, 9.27], [0.89, 5.94, 12.19], [8.47, 12.49, 4.55], [5.95, 5.81, 5.64], [12.1, 14.19, 2.57], [9.83, 5.79, 7.91], [6.2, 0.28, 14.94], [7.36, 2.21, 6.69], [0.12, 0.34, 5.3], [6.19, 7.7, 14.44], [0.47, 13.7, 9.78], [4.81, 14.64, 3.88], [0.2, 4.27, 14.32], [9.39, 11.95, 11.31], [11.91, 11.15, 7.43]]}}, "density": {"method": "The volume that VASP's r²SCAN+rVV10 gave after the learned potential's quench.", "known_error": "It was about 4% under the measured density in 32 chalcogenide glasses and films.", "g_per_cm3": 5.59}, "thermal_conductivity": {"method": "Calculated by the harmonic theory of Allen and Feldman, in r²SCAN+rVV10 without spin, by our plane-wave PAW DFT code. That relaxed the cell's atoms again at its volume, to 0.003 eV/Å, and found its force constants by perturbation theory, at 300 eV and Γ. They were interpolated to 4×4×4 wavevectors, with the long-ranged forces of the Born charges. A mode's diffusivity sums its couplings to the others by the heat flux, and we gave that sum's delta function a Gaussian's standard deviation of 0.28 meV, which is four spacings of the lower half of the modes. The modes have Bose–Einstein statistics, and the structure is frozen at every temperature. Anharmonicity, the long free paths of sound waves, any electrons' heat and a film's interfaces are left out.", "known_error": "It usually reads low, and it failed its check on changes. For about 35 chalcogenide glasses and films at room temperature, it gave a median of about 0.75 of the measured value, and 0.6 to 1.15 for eight in ten. Most bulk selenides read about 0.7, as did Ge₂Sb₂Te₅, the best-measured film, while one laboratory's films and two Te-rich glasses mostly read high. It followed the changes among bulk Ge–Ga–Se glasses, but among like tellurides it did worse than assuming none. Other temperatures are unchecked, and many such glasses soften or crystallise below 600 K.", "at_300_k_w_per_m_k": 0.136, "along_x_y_and_z_at_300_k_w_per_m_k": [0.138, 0.134, 0.135], "by_temperature_w_per_m_k": {"100 K": 0.128, "150 K": 0.133, "200 K": 0.134, "250 K": 0.135, "300 K": 0.136, "400 K": 0.136, "500 K": 0.136, "600 K": 0.136}}, "dielectric_response": {"method": "Perturbation theory in r²SCAN+rVV10 by our DFT code, on one shifted k-point, with the ions' part from the harmonic modes at Γ. One soft mode can dominate that part in a cell.", "known_error": "These weren't checked against measurements, and defect levels in a quenched cell's gap can inflate them. In 99 chalcogenide cells the electronic constant was a median 6% above that of a method in VASP, and the static one 9%. In this cell, the program warned that the k-points may be too few for this response.", "electronic_dielectric_constant": 17.8, "static_dielectric_constant": 56.2, "mean_born_charges_e": {"Ge": 2.12, "In": 3.03, "Te": -1.02}}, "run_times": ["r²SCAN+rVV10 relaxation, perturbation theory with a field and Allen–Feldman sums in our DFT code (100 atoms): 3,216 s on 16 vCPUs (AMD EPYC)."]}